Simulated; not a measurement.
{"property": "adsorption energy", "adsorbate": "MeSO3H", "adsorbate_name": "methanesulfonic acid", "adsorbate_formula": "CH4O3S", "surface": "W(110), with half a layer of O in threefold hollows (2×1)", "series": ["Adsorption of MeSO3H on metals with adsorbed O, changing the metal, with its usual cover of O"], "definition": "The energy of the slab with one adsorbate, less those of the relaxed clean slab and the free adsorbate, so that a negative one means binding. It has no zero-point, thermal or spin–orbit term.", "method": "Plane-wave PAW DFT, with a dipole correction and Gaussian smearing of 0.2 eV, extrapolated to none. r²SCAN+rVV10 relaxed the slabs at a cutoff of 570 eV with a Γ-centred 3×3 mesh. rev-vdW-DF2 and vdW-DF2 each relaxed the lowest structure and its references again, with no search of its own (so a looser form may be lower in it) and with the slab scaled to its own lattice, at 510 eV (570 for vdW-DF2). The free adsorbate is in a box, at Γ with 0.01 eV of smearing, relaxed from a conformer that the learned potential OrbMol chose. The DFT code's cutoffs are the middle of a smooth edge, and its single points have its search for lower electronic states. The slab's runs have no spin.", "slab": "The slab was cut from the bulk crystal, with 4 atomic layers. The lowest 2 are held at the bulk's places. Its cell has 64 W and 8 O, and one adsorbate on one side, which is 0.88 per nm².", "search": "The learned potential PET-MAD with D3 and another learned potential proposed poses from 240 starts and 48 further moves. DFT took a few steps in 14 trials, and went on to relax 7. The search was for the whole molecule, and didn't look for its reactions, whose products may lie much lower. Starts were put in contact, so a barrier may lie between the gas and a structure here.", "known_errors": "This sort of face wasn't checked against measurements. On others r²SCAN+rVV10 mostly bound small adsorbates too strongly, with mean errors of 23% for atoms, radicals and CO on bare metals, 31% for other molecules there and 41% on bare conducting compounds. Against the RPA on its own structures, on Cu, Ru, Mo and TiN, r²SCAN+rVV10 bound molecules more strongly by 0.42 eV on average (44%, in 38 cases), and atoms and radicals by 0.45 eV (12%, in 17). rev-vdW-DF2 did so by 21% and 13%. In 70 random cases, two searches that were at least as thorough as this one differed by over 0.05 eV in five (by up to 1.2 eV, or about 50%), and in a sixth only one of them found a minimum with the molecule whole. So a lower structure is missed in a few per cent or more. In 25 cases, 1.3 to 2 times the area moved the energy by 0.02 eV on average (1%), and 0.19 at most. On ten metallic faces two more held layers moved CO's and O's energies by 0.06 eV on average (2%), and by 0.13 at most.", "adsorption_energy_eV": {"r²SCAN+rVV10": -1.16, "rev-vdW-DF2": -0.99, "vdW-DF2": -0.82}, "agreement": "The 3 functionals agree on the sign. They span 0.34 eV, or 29% of r²SCAN+rVV10's value.", "lower_product_from_another_start": {"about": "So in r²SCAN+rVV10 the whole adsorbate is at best metastable. The barrier to this wasn't calculated and may be high, and other products may lie lower.", "binding": "It is split into CH4O2S (bonded to the surface's W) and O (bonded to the surface's W). Within the adsorbate 1 S–O bond opened.", "energy_from_the_same_zero_eV": {"r²SCAN+rVV10": -2.99, "rev-vdW-DF2": -2.88, "vdW-DF2": -2.7}}, "log10_of_the_desorption_rate_per_s": {"about": "Only an estimate, which takes the binding energy for the barrier. Its prefactor of 1e16 per second is assumed, and could be off by two or three powers of ten. Each 0.1 eV of error in the energy is about another, and r²SCAN+rVV10 mostly binds too strongly, so the true rate is probably higher, and may lie outside the range. A reaction may come first.", "150 °C": {"r²SCAN+rVV10": 2, "range_over_the_functionals": [2, 6]}, "300 °C": {"r²SCAN+rVV10": 6, "range_over_the_functionals": [6, 9]}}, "in_r²SCAN+rVV10": {"geometry": {"about": "A bond here is a distance within 0.4 Å of the sum of two covalent radii, or 0.3 Å with H.", "binding": "1 of its O is bonded to 1 W of the surface. It donates 1 hydrogen bond.", "bonds_to_the_surface": {"adsorbate O (which had bonds to 1 S) to surface W (which had 1 O among its neighbours)": {"ang": [2.22], "bond_index_ICOBI": [0.28]}}, "hydrogen_bonds_ang": [{"adsorbate O–H···O": 1.51}], "height_of_its_lowest_O_over_the_outermost_O_ang": 1.05, "its_most_changed_bonds_free_and_adsorbed_ang": {"S–O": [[1.607, 1.542], [1.432, 1.481], [1.424, 1.42]], "O–H": [[0.967, 1.028]], "S–C": [[1.766, 1.756]]}, "largest_move_in_the_slab_but_for_H_ang": {"O": 0.14}, "shortest_distance_to_its_periodic_images_ang": 7.57}, "parts_of_the_energy_eV": {"straining_the_slab": 0.23, "straining_the_adsorbate": 0.33, "joining_the_two_in_those_shapes": -1.72}, "rVV10's_term_within_the_whole_eV": -0.39, "bader_charges_e": {"net_on_the_adsorbate's_atoms": 0.01, "at_its_closest_bonds_before_and_after": {"adsorbate O (which had bonds to 1 S)": [-1.38, -1.41], "surface W (which had 1 O among its neighbours)": [0.38, 0.58]}}, "dipole_of_the_free_adsorbate_debye": 3.8, "work_function_clean_and_covered_eV": [5.13, 4.81], "d_band_centre_of_the_clean_site_from_the_fermi_level_eV": {"W": -0.18}, "structure": {"about": "In Å, from the slab's nearest atom, with z along the outward normal.", "cell_ang": [[10.951, 0.0, 0.0], [-3.65, 10.325, 0.0], [0.0, 0.0, 29.0]], "adsorbate": ["C -1.97 3.02 2.80", "S -2.19 1.33 2.36", "O -2.95 0.67 3.36", "O -2.77 1.27 1.00", "O -0.75 0.77 2.30", "H -1.47 3.04 3.76", "H -2.97 3.45 2.88", "H -1.39 3.52 2.02", "H -0.44 0.46 1.37"], "nearest_atoms_of_the_slab": ["O 0.00 0.00 0.00", "W -2.35 1.72 -1.13", "O -0.77 2.65 -0.04", "O -1.79 5.15 -0.06", "W 0.53 1.66 -1.22", "W -1.43 -0.85 -1.28", "W -4.97 1.63 -1.21", "O -5.46 -0.02 -0.07", "W -4.04 -0.95 -1.21", "W 1.43 -0.93 -1.18", "W -0.38 4.24 -1.23", "O 0.93 -2.59 -0.04", "W -3.23 4.33 -1.26"]}}, "as_the_other_functionals_relaxed_it": {"rev-vdW-DF2": {"lattice_longer_by_percent": 0.3, "bond_from_its_O_to_W_ang": 2.23}, "vdW-DF2": {"lattice_longer_by_percent": 2.7, "bond_from_its_O_to_W_ang": 2.39}}, "orbital_levels_from_the_vacuum_eV": {"about": "An empty level within 1.2 eV of the vacuum is left out.", "r²SCAN+rVV10": {"free_adsorbate": {"highest_filled": -7.95}}}, "runs_below": "They are those on the slab with its adsorbate, and any that ran out of memory. The references' had like inputs, and are left out with their warnings. The first steps were stopped after six on purpose, which the DFT code can call a failure.", "run_times": ["relaxations with a learned potential, and not DFT (81 atoms): 42 s on one shared H100.", "search for poses with the learned potential PET-MAD-S 1.6.0 and D3 (81 atoms): 681 s on 16 vCPUs (AMD EPYC).", "r²SCAN+rVV10 first steps from several poses in the DFT code, 4 runs (81 atoms): 1,720 to 5,215 s each on 8 vCPUs (AMD EPYC, Intel Xeon).", "r²SCAN+rVV10 relaxation, 7 runs (81 atoms): 229 to 4,697 s each on 8 vCPUs (AMD EPYC, Intel Xeon).", "r²SCAN+rVV10 single point, 3 runs (81 atoms): 247 to 1,171 s each on 16 vCPUs (AMD EPYC, Intel Xeon).", "run in the DFT code that needed more memory, 3 runs: 197 to 581 s each on 8 vCPUs (AMD EPYC, Intel Xeon).", "rev-vdW-DF2 relaxation, 2 runs (81 atoms): 510 to 1,569 s each on 8 vCPUs (AMD EPYC, Intel Xeon).", "rev-vdW-DF2 single point, 2 runs (81 atoms): 72 to 86 s each on 16 vCPUs (AMD EPYC).", "vdW-DF2 relaxation, 2 runs (81 atoms): 500 to 1,648 s each on 16 vCPUs (Intel Xeon).", "vdW-DF2 single point, 2 runs (81 atoms): 167 to 210 s each on 16 vCPUs (Intel Xeon)."]}